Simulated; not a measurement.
{"formula": "SrAg2SiSeS3", "space_group": "P1", "property": "Raman spectrum", "method": {"name": "harmonic modes at Γ, from force constants, Born charges and Raman tensors by perturbation theory in r²SCAN, with Placzek's formula for a powder's areas at 532 nm and 300 K, off resonance", "program": "The DFT code, with our own scripts for the modes, their symmetries and their areas", "known_error": "In our tests on 40 insulators, half of 110 measured Raman lines were met within 1.4%, and nine in ten within 7%; the line of largest area was the one that is measured strongest in 8 of 10 crystals (whose spectra we took from memory), and no efficiency was set against a measured one."}, "notes": ["Strongest means of largest area. Widths aren't calculated, and a narrow line may stand taller.", "Only a few kinds of bond are examined in naming a mode's motion, so it may also stretch others.", "Stability away from Γ wasn't calculated.", "The remaining notes are on the crystal's structure and ground state.", "r²SCAN puts Cu's and Ag's filled d levels too high, so such a compound's gap is typically 0.6 to 1.1 eV too narrow, and can close."], "caution": "Some of these results are doubtful; see the notes after them.", "structure": {"cell": {"a": 6.167, "b": 6.19, "c": 6.189, "alpha": 111.87, "beta": 102.84, "gamma": 112.93}, "sites": [["Ag", "1a", 0, 0, 0], ["Ag", "1a", 0.4114, -0.0004, 0.3831], ["Sr", "1a", 0.2029, 0.5058, 0.6864], ["Si", "1a", 0.688, 0.4887, 0.1705], ["Se", "1a", 0.0402, 0.8768, 0.5289], ["S", "1a", 0.352, 0.493, 0.2], ["S", "1a", 0.6769, 0.1353, 0.1571], ["S", "1a", 0.7204, 0.4972, 0.838]], "relaxed_in": "r²SCAN", "starting_structure": "a calculated one from the Open Quantum Materials Database"}, "values": {"lines_allowed_by_symmetry": 21, "strongest_line_cm-1": 338, "strongest_line_percent_of_area": 29, "strongest_line_efficiency_1e-9_per_cm_per_sr": 880, "total_efficiency_1e-9_per_cm_per_sr": 3000, "lines": [{"frequency_cm-1": 48, "symmetry": "A", "area_percent_of_strongest": null, "kinetic_energy_and_motion": "Ag 51%, Se 22%, Sr 22%"}, {"frequency_cm-1": 51, "symmetry": "A", "area_percent_of_strongest": 62, "kinetic_energy_and_motion": "Ag 97%"}, {"frequency_cm-1": 53, "symmetry": "A", "area_percent_of_strongest": 15, "kinetic_energy_and_motion": "Ag 59%, Sr 19%"}, {"frequency_cm-1": 55, "symmetry": "A", "area_percent_of_strongest": 7, "kinetic_energy_and_motion": "Sr 52%, Ag 29%"}, {"frequency_cm-1": 65, "symmetry": "A", "area_percent_of_strongest": 42, "kinetic_energy_and_motion": "Ag 69%, Sr 16%"}, {"frequency_cm-1": 84, "symmetry": "A", "area_percent_of_strongest": 3, "kinetic_energy_and_motion": "Sr 37%, Ag 32%"}, {"frequency_cm-1": 98, "symmetry": "A", "area_percent_of_strongest": 1, "kinetic_energy_and_motion": "Ag 59%, Sr 17%"}, {"frequency_cm-1": 111, "symmetry": "A", "area_percent_of_strongest": 1, "kinetic_energy_and_motion": "S 56%, Sr 17%"}, {"frequency_cm-1": 126, "symmetry": "A", "area_percent_of_strongest": 1, "kinetic_energy_and_motion": "Sr 61%, Se 28%"}, {"frequency_cm-1": 149, "symmetry": "A", "area_percent_of_strongest": 4, "kinetic_energy_and_motion": "S 54%, Se 22%"}, {"frequency_cm-1": 161, "symmetry": "A", "area_percent_of_strongest": 3, "kinetic_energy_and_motion": "S 65%, Se 26%"}, {"frequency_cm-1": 176, "symmetry": "A", "area_percent_of_strongest": 6, "kinetic_energy_and_motion": "Se 41%, S 29%, Ag 27%"}, {"frequency_cm-1": 191, "symmetry": "A", "area_percent_of_strongest": 10, "kinetic_energy_and_motion": "S 62%, Se 17%"}, {"frequency_cm-1": 222, "symmetry": "A", "area_percent_of_strongest": 16, "kinetic_energy_and_motion": "S 86%"}, {"frequency_cm-1": 236, "symmetry": "A", "area_percent_of_strongest": 28, "kinetic_energy_and_motion": "S 80%"}, {"frequency_cm-1": 268, "symmetry": "A", "area_percent_of_strongest": 19, "kinetic_energy_and_motion": "S 81%"}, {"frequency_cm-1": 281, "symmetry": "A", "area_percent_of_strongest": 16, "kinetic_energy_and_motion": "S 82%"}, {"frequency_cm-1": 338, "symmetry": "A", "area_percent_of_strongest": 100, "kinetic_energy_and_motion": "S 57%, Si 27%, Se 16%"}, {"frequency_cm-1": 448, "symmetry": "A", "area_percent_of_strongest": 10, "kinetic_energy_and_motion": "Si 56%, S 41%; stretches Si–S"}, {"frequency_cm-1": 501, "symmetry": "A", "area_percent_of_strongest": 1, "kinetic_energy_and_motion": "Si 62%, S 38%; stretches Si–S"}, {"frequency_cm-1": 512, "symmetry": "A", "area_percent_of_strongest": 2, "kinetic_energy_and_motion": "Si 61%, S 39%; stretches Si–S"}], "optical_modes_by_where_symmetry_allows_them": {"Raman and infrared": "21A"}, "mean_electronic_permittivity": 5.96}, "ground_state": {"method": "r²SCAN", "program": "dft", "energy_above_hull_meV_per_atom": 16, "magnetic_order": "none"}, "notes_on_the_results": {"notes": ["Its lines under 50 cm⁻¹ aren't counted among the strongest, in the shares or in the efficiencies. They lie close to the laser's own line, and their areas go nearly as the inverse square of an unsure frequency. As calculated, and in percent of the strongest line above 50 cm⁻¹, the area is 18 at 48 cm⁻¹.", "In the vibration at 338 cm⁻¹, with the largest move of an atom taken as 0.1 Å, the first-order changes of length include +0.04 to +0.05 Å for Si–S (2.13 Å long), +0.14 Å for Si–Se (2.29 Å long), −0.04 to −0.01 Å for Ag–S (2.48 to 2.76 Å long, and changing most at 2.53), −0.02 to −0.01 Å for Ag–Se (2.59 to 2.82 Å long, and changing most at 2.82), −0.05 to +0.01 Å for Sr–S (3.15 to 3.33 Å long, and changing most at 3.30) and −0.03 to 0.00 Å for Sr–Se (3.20 to 3.29 Å long, and changing most at 3.29).", "For the three strongest lines above 50 cm⁻¹, the sites with at least 15% of the kinetic energy are: Si (27%), S3 (21%), S1 (18%), S2 (18%) and Se (16%) in the A line at 338 cm⁻¹; Ag1 (55%) and Ag2 (43%) in the A line at 51 cm⁻¹; Ag1 (45%), Ag2 (23%) and Sr (16%) in the A line at 65 cm⁻¹. An element's sites are numbered in the structure's order.", "With a least direct gap of only 1.42 eV in r²SCAN, the Raman strengths are rough, and in our test a gap of 1.2 eV gave ZnO the wrong strongest line. They grow fast as a gap narrows, so any error in the gap shows in them, and a laser of 2.33 eV that is near the real gap, or above it, gives other strengths, by resonance.", "Polar modes are given at their transverse frequencies, with only the Raman area that is scattered within about 15 cm⁻¹ of those. Their longitudinal and oblique waves scatter at other frequencies, up to 536 cm⁻¹, and are left out of the lines, the total and the shares."]}, "run_times": {"this_property": ["r²SCAN DFPT Γ-point phonons, permittivity and Born charges with their ground state (8 atoms, 5×5×5 k-mesh, further k-points of its own for the field's response): 3.2 min on 16 vCPUs (Intel Xeon).", "r²SCAN DFPT Raman tensors and χ⁽²⁾ with their ground state (8 atoms, 4×4×4 k-mesh, 6×6×6 k-mesh for the density and further k-points of its own for the field's response): 7.7 min on 16 vCPUs (Intel Xeon).", "Together these used 2.9 vCPU-hours."]}}